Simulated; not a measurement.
{"formula": "Sc5AuIn4", "space_group": "P4/mmm", "property": "magnetic ground state among collinear orders", "method": {"name": "r²SCAN", "program": "dft", "known_error": "On metals with no moment on V to Ni or in an f shell in our tests, it told rightly whether a magnet has a net moment or is an antiferromagnet in 4 of 7, gave moments to 7 of 18 that have no magnetic order, and made weak magnets' moments several times too large. Its competing phases and elements may have used any of our builds. Put on one zero, their energies agreed within 0.13 meV per atom in nine of ten, but about one magnetic run in fifty ended in another state."}, "notes": ["The moments are spins alone, and a site's is that within a sphere whose radius is about 0.4 of its atom's shortest bond.", "A label such as Sc1 counts that element's sites, in the structure's order.", "The values with spin–orbit coupling rest on a further run, with no atom moved and the spins started along c. All the others leave it out.", "r²SCAN can give a metal moments that are too large, or that the real one lacks, and can choose the wrong order."], "caution": "Some of these results are doubtful; see the notes after them.", "values": {"magnetic_order": "antiferromagnetic", "kind_of_order_is_decided_in_this_method": false, "net_moment_μB_per_formula_unit": 0.0, "site_moments_μB": {"Sc1": [0.37, -0.37], "Sc2": [0.38, -0.38], "Sc3": [0.19, -0.19]}, "with_spin_orbit": {"sizes_of_spin_moments_μB": {"Sc": {"from": 0.19, "to": 0.39}}}, "without_it_on_the_same_k_points": {"sizes_of_spin_moments_μB": {"Sc": {"from": 0.2, "to": 0.4}}}, "list_of_orders": [{"order": "the ground state's order (spins opposed in none of the Sc1–Sc1 pairs at 3.27 Å, all of the Sc3–Sc3 pairs at 3.51 Å, all of the Sc2–Sc3 pairs at 4.22 Å and all of the Sc1–Sc2 pairs at 4.25 Å)", "energy_meV_per_magnetic_atom": -3.6}, {"order": "spins opposed in none of the Sc1–Sc1 pairs at 3.27 Å, none of the Sc3–Sc3 pairs at 3.51 Å, all of the Sc2–Sc3 pairs at 4.22 Å and all of the Sc1–Sc2 pairs at 4.25 Å", "energy_meV_per_magnetic_atom": -3.4}, {"order": "spins opposed in none of the Sc1–Sc1 pairs at 3.27 Å, all of the Sc3–Sc3 pairs at 3.51 Å, all of the Sc2–Sc3 pairs at 4.22 Å and half of the Sc1–Sc2 pairs at 4.25 Å", "energy_meV_per_magnetic_atom": -1.6}, {"order": "parallel spins", "energy_meV_per_magnetic_atom": 0}]}, "structure": {"cell": {"a": 3.268, "c": 20.447}, "sites": [["Sc", "1a", 0, 0, 0], ["Sc", "2g", 0, 0, 0.208], ["Sc", "2g", 0, 0, 0.4143], ["Au", "1d", 0.5, 0.5, 0.5], ["In", "2h", 0.5, 0.5, 0.1041], ["In", "2h", 0.5, 0.5, 0.3112]], "relaxed_in": "r²SCAN", "starting_structure": "a calculated one from the Alexandria database"}, "ground_state": {"method": "r²SCAN", "program": "dft", "energy_above_hull_meV_per_atom": 23}, "notes_on_the_results": {"notes": ["By their coarse meshes of k-points, the list's energies can be several meV off.", "The magnetic order is undecided, since the lowest states are too close to rank with confidence. One of them has a net moment of 0.8 μB per formula unit, and the values are for another. Spins are parallel out to 3.27 Å, and opposed in all of the Sc3–Sc3 pairs at 3.51 Å and in all of the Sc2–Sc3 pairs at 4.22 Å. The spins form alternating (001) layers, 3.5 to 4.3 Å apart.", "This is the lowest state found from 30 collinear starts. The list's distances and energies, per Sc, are from rougher runs with fewer k-points, on the structure relaxed from parallel spins. With the full k-points, and relaxed only where that promised a gain, this state lies 2.9 meV per Sc below the state that parallel spins led to. Relaxing this order promised next to no gain, so its structure is the one to which the parallel start relaxed. The list leaves out further states, from +0.1 up."]}}